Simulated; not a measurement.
{"formula": "BaAl2Cl8", "space_group": "P2/c", "property": "large polarons", "method": {"name": "r²SCAN+rVV10, by Fröhlich's model and Feynman's solution of it, from the band masses, the Born charges and the vibrations at Γ, with the response to a field in r²SCAN", "program": "dft", "known_error": "In our tests on six simple semiconductors and halides, the electrons' coupling lay within 20% of the value that follows from measurements in five (listed by Devreese, arXiv:cond-mat/0004497) and was half of it in CuCl (whose measured phonon we took from memory), and holes, edges of d or f bands and compounds of Pb, Bi or Po weren't tested."}, "notes": ["Masses are in electron masses, at the polar phonons' energy from each band edge, and α is the Fröhlich coupling. The model leaves out short-range forces, which can trap a carrier whatever its α.", "Here k is in the reciprocal vectors of the cell that is given.", "The remaining notes are on the crystal's structure and ground state.", "The gap of a halide in r²SCAN+rVV10 is typically 25 to 35% too narrow, by our tests."], "caution": "Some of these results are doubtful; see the notes after them.", "values": {"electron_frohlich_coupling": null, "electron_polaron_binding_meV": null, "electron_polaron_mass_m_e": null, "hole_frohlich_coupling": null, "hole_polaron_binding_meV": null, "hole_polaron_mass_m_e": null, "mean_longitudinal_polar_phonon_meV": null}, "structure": {"cell": {"a": 7.541, "b": 7.114, "c": 12.41, "beta": 102.79}, "sites": [["Ba", "2e", 0, 0.1405, 0.25], ["Al", "4g", 0.2114, 0.2807, 0.947], ["Cl", "4g", 0.0728, 0.208, 0.602], ["Cl", "4g", 0.2602, 0.4441, 0.3897], ["Cl", "4g", 0.2929, 0.28, 0.1239], ["Cl", "4g", 0.3554, 0.0749, 0.8734]], "relaxed_in": "r²SCAN+rVV10", "starting_structure": "a calculated one from the Materials Project"}, "ground_state": {"method": "r²SCAN+rVV10", "program": "dft", "energy_above_hull_meV_per_atom": 0, "magnetic_order": "none"}, "notes_on_the_results": {"notes": ["A polar vibration is so soft that the coupling depends on small errors in the forces. The lowest polar one lies at 29 cm⁻¹, and its kinetic energy is 82% Cl and 12% Ba. Adding (2.5 meV)² to the square of each vibration's energy changes the coupling by more than our limit of 8%.", "ε∞ is 2.52 and ε₀ is 4.95, and 1/ε∞ − 1/ε₀, as a mean over directions, is 0.188. The longitudinal polar modes that screen most lie between 4 and 66 meV. One mean stands for them only roughly. Of all this, only ε∞ counts as a value.", "Electrons, at Γ: the conductivity mass is 0.51, and α uses ⟨√m⟩² = 0.52. Summed over the polar modes, α is 3.92, and with a mean phonon of 19 meV the length √(ħ/2mω) is 19.4 Å. The polaron is bound by 80.7 meV, and its mass is 1.3. Another valley at the zone-boundary point k = (0.5, 0, 0), 0.13 eV further from the gap, is left out. None of these numbers for the electrons counts as a value, since they rest on that soft vibration.", "Holes, at the zone-boundary point k = (0.5, 0, 0): the conductivity mass is 3.4, and α uses ⟨√m⟩² = 3.6. Summed over the polar modes, α is 9.97, and with a mean phonon of 20 meV the length √(ħ/2mω) is 7.3 Å. The polaron is bound by 266 meV, and its mass is 1400. With the band's anisotropy, the coupling is taken to add to the polaron's mass as α = 13.11 would in a round band. By direction and band, the masses run from about 1.9 to 9.6 or more, so one mass stands for them only roughly. The polaron's binding and mass are unsure, since so strongly coupled a carrier may well trap itself and hop, which a large polaron's model doesn't describe. None of these numbers for the holes counts as a value, since they rest on that soft vibration.", "The lowest vibration at Γ, at 20 cm⁻¹, is too near zero to tell whether the crystal would distort.", "The remaining notes are on the crystal's structure and ground state.", "Learned potentials relaxed some other structures of this formula and put them higher, and DFT didn't calculate them, so one may still be lower."]}, "run_times": {"this_property": ["r²SCAN+rVV10 finite-difference Γ-point phonons with their ground state (22 atoms, 18 k-points): 2.9 min on 16 vCPUs (AMD EPYC).", "r²SCAN DFPT permittivity and Born charges with their ground state (22 atoms, 18 k-points, further k-points of its own for the field's response): 21 s on 16 vCPUs (AMD EPYC).", "r²SCAN+rVV10 single point with band energies, 4 runs (22 atoms, 18 k-points): from 7 s (bands at 5 k-points) to 29 s (bands at 105 k-points) on 16 vCPUs (AMD EPYC), summing to 65 s.", "Together these used 69 vCPU-minutes."]}}